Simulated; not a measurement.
{"formula": "Ca6Au5Bi", "space_group": "Cmmm", "property": "Mössbauer parameters", "of": {"nucleus": "197Au"}, "method": {"name": "r²SCAN", "program": "dft", "known_error": "Those of linear gold(I) were 11 to 38% too small, and those of square-planar gold(III) up to 1.9 mm/s off, most of all where the measured one is near zero."}, "notes": ["Spin–orbit coupling is left out, which can move the gradients at and beside Au and Bi. In our tests it moved some heavy elements' by next to nothing, and Bi's in Bi₂Se₃ by over half.", "Where the asymmetry is near 1, the signs and Vzz's axis say little.", "The line was fitted to shifts from −1.47 to +2.45 mm/s, so one outside that range may be further off."], "structure": {"cell": {"a": 5.134, "b": 15.578, "c": 7.406}, "sites": [["Ca", "4k", 0, 0, 0.2371], ["Ca", "8n", 0, 0.3298, 0.2427], ["Au", "2b", 0.5, 0, 0], ["Au", "4i", 0, 0.1657, 0], ["Au", "4j", 0, 0.1717, 0.5], ["Bi", "2c", 0.5, 0, 0.5]], "relaxed_in": "r²SCAN", "starting_structure": "a calculated one from the Alexandria database"}, "values": {"sites": {"Au1": {"isomer_shift_mm_per_s": null, "quadrupole_splitting_mm_per_s": 1.31, "Vzz_1e21_V_per_m2": 11.2, "asymmetry": 0.81, "Vzz_axis": "along c"}, "Au2": {"isomer_shift_mm_per_s": null, "quadrupole_splitting_mm_per_s": 0.34, "Vzz_1e21_V_per_m2": 3.09, "asymmetry": 0.55, "Vzz_axis": "along c"}, "Au3": {"isomer_shift_mm_per_s": null, "quadrupole_splitting_mm_per_s": -0.99, "Vzz_1e21_V_per_m2": -9.26, "asymmetry": 0.15, "Vzz_axis": "along c"}}}, "ground_state": {"method": "r²SCAN", "program": "dft", "energy_above_hull_meV_per_atom": 52, "magnetic_order": "none"}, "notes_on_the_results": {"notes": ["The parameters are for atoms at rest. Velocities are for the γ ray of 77.3 keV. The splitting has the sign of eQVzz, for the ground level's tabulated quadrupole moment Q of +547 mb (Stone, IAEA, INDC(NDS)-0833, 2021). A site's number counts its element's sites in the structure's order.", "At Au1 the isomer shift comes out as +6.66 mm/s.", "At Au2 the isomer shift comes out as +6.30 mm/s.", "At Au3 the isomer shift comes out as +6.49 mm/s.", "By Löwdin's projections in the DFT code, Au1's d orbitals hold 9.72 electrons, and dxy + dx²−y² − (dxz + dyz)/2 − dz² is −0.02, with z along the axis of Vzz; Au2's d orbitals hold 9.70 electrons, and dxy + dx²−y² − (dxz + dyz)/2 − dz² is 0.00, with z along the axis of Vzz; Au3's d orbitals hold 9.74 electrons, and dxy + dx²−y² − (dxz + dyz)/2 − dz² is +0.01, with z along the axis of Vzz. These counts move charge from anions to cations, so they compare only between sites with like neighbours, and to about 0.03 electron. A positive imbalance makes Vzz more positive, but uneven p orbitals, which aren't counted, often outweigh it.", "The isomer shift is against a source in Pt, from the density at the nucleus by a straight line that is fitted to the measured shifts of 12 sites. It misses those by nearly a fifth of their range, so the shift isn't given as a value."]}, "run_times": {"this_property": ["r²SCAN single point with electric field gradients (12 atoms, 648 k-points): 80 s on 4 vCPUs (Intel Xeon).", "r²SCAN single point with electric field gradients on a coarser k-mesh as a check (12 atoms, 320 k-points): 55 s on 4 vCPUs (Intel Xeon).", "r²SCAN single point (12 atoms, 320 k-points): 19 s on 16 vCPUs (AMD EPYC).", "Together these used 14 vCPU-minutes."]}}